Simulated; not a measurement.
{"formula": "Rb2CeCuF8", "space_group": "P-1", "property": "refractive index and optical absorption", "method": {"name": "r²SCAN by independent particles, moved to HSE06's gap, without excitons, local fields, phonons or spin–orbit coupling", "program": "dft", "known_error": "We have no test on magnets, and in our tests on 54 other crystals with direct gaps over 1.2 eV, it missed the refractive index measured below the gap by 3% on average."}, "notes": ["The onsets share the error of HSE06's gap. In our tests on 44 magnetic insulators of 3d metals, HSE06 missed the measured gap, mostly an edge of absorption, by 0.7 eV on average, and was usually too wide.", "Coordinates of k are in the reciprocal axes of the conventional cell.", "The remaining notes are on the crystal's structure and ground state.", "r²SCAN can choose the wrong magnetic order, or give one to a crystal that really has none."], "caution": "Some of these results are doubtful; see the notes after them.", "values": {"refractive_index_at_long_wavelengths": 1.57, "electronic_permittivity": 2.48, "refractive_index_at_589_nm": 1.61, "refractive_index_at_589_nm_by_polarisation": {"at 24° from a": 1.55, "nearly perpendicular to the ac plane": 1.6, "along c": 1.67}, "birefringence_at_long_wavelengths": 0.08, "birefringence_at_589_nm": 0.115, "abbe_number": 18, "onset_of_direct_absorption_at_1_per_μm_eV": 3.27, "onset_above_band_gap_eV": 0.13, "onset_of_direct_absorption_at_10_per_μm_eV": 3.34, "direct_absorption_at_589_nm_per_μm": 0, "efficiency_of_an_ideal_solar_cell_0.5_μm_thick_by_direct_absorption_percent": 2.3}, "structure": {"cell": {"a": 4.046, "b": 6.977, "c": 7.759, "alpha": 78.5, "beta": 67.99, "gamma": 78.97}, "sites": [["Rb", "2i", 0.4831, 0.4443, 0.2697], ["Ce", "1a", 0, 0, 0], ["Cu", "1b", 0, 0, 0.5], ["F", "2i", -0.2235, 0.0075, 0.3159], ["F", "2i", -0.0302, 0.3116, 0.9036], ["F", "2i", 0.1242, 0.7316, 0.5017], ["F", "2i", 0.6106, 0.8707, 0.8989]], "relaxed_in": "r²SCAN", "starting_structure": "a calculated one from the Alexandria database"}, "ground_state": {"method": "r²SCAN", "program": "dft", "energy_above_hull_meV_per_atom": 51, "magnetic_order": "ferromagnetic", "kind_of_order_is_decided_in_this_method": false}, "notes_on_the_results": {"notes": ["Every transition is moved up by 2.05 eV, which makes the least direct gap 3.14 eV, as in HSE06. That is also its band gap.", "The transition across r²SCAN's least direct gap, at the zone-boundary point k = (0.5, 0.5, 0.5), is forbidden or nearly so: its Kane energy 2|p|²/m is under 0.01 eV. No transition at that point up to 3.0 eV higher has a mean Kane energy of 1 eV.", "Some polarisation reaches 1 per μm at 3.25 eV, and at 5.19 eV all of them do, a spread of 1.94 eV. The first polarisation lies at 14° from c and the last nearly perpendicular to the ac plane, 86° apart. In between, the strongest absorption falls back to 1.1 per μm, at 4.82 eV.", "Up to 10 eV, the mean ε₂, smoothed by 0.1 eV, has 5 peaks, of which the lowest in energy and the most prominent are 1.0 at 3.4 eV, 1.4 at 5.8 eV, 1.1 at 6.9 eV and 1.5 at 7.7 eV.", "Sunlight (AM1.5G) offers 1.2 mA/cm² above the band gap of 3.14 eV, of which a film 500 nm thick on a mirror, with no reflection at its front, absorbs 0.9. With only the radiative loss of a perfect absorber with that gap, a film's efficiency would be 2.3%. That is as uncertain as the absorption near the edge.", "The shift exceeds the gap that it corrects, so the strength of the absorption near the edge is uncertain. Where that absorption is strong, the index is uncertain too, even at long wavelengths. In a magnet one shift for all transitions is crude, and those within an ion's own shell, which colour many such crystals, are missing. r²SCAN misplaces the f levels of Ce, so the transitions from or to them are unreliable.", "The remaining notes are on the crystal's structure and ground state.", "The crystal's relaxation moved far from the starting structure.", "The magnetic order is undecided, since the lowest states are too close to rank with confidence.", "Without a U, the gap in r²SCAN of a compound with moments on an open d shell can be several times too narrow."]}, "run_times": {"this_property": ["HSE06 single point with band energies (12 atoms, 40 k-points, bands at 7 k-points, spin-polarised): 5.7 min on 16 vCPUs (Intel Xeon).", "r²SCAN single point with independent-particle optics, 2 runs (12 atoms, 216 k-points, spin-polarised): 94 s (1 k-point for the optics, 29 empty bands) and 10 min (53 empty bands, k·p interpolation between the k-points) on 16 vCPUs (Intel Xeon).", "Together these used 4.7 vCPU-hours."]}}